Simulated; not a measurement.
{"title": "A matched pair for the selective deposition of Ru: Ru(EtCp)(dmpd), with Si(nPr)(OMe)₃ as the inhibitor, on Ru(0001) and on SiO₂", "precursor": "Ru(EtCp)(dmpd) [(2,4-dimethylpentadienyl)(ethylcyclopentadienyl)ruthenium]", "inhibitor": "Si(nPr)(OMe)₃ [trimethoxy(propyl)silane]", "co-reactant": "H₂ [hydrogen]", "series": ["Selective deposition: each precursor, after Si(nPr)(OMe)₃ [trimethoxy(propyl)silane], on two surfaces. The first is bare Ru(0001), and the second is amorphous SiO₂ with 4.1 OH per nm²", "Selective deposition: Ru(EtCp)(dmpd) [(2,4-dimethylpentadienyl)(ethylcyclopentadienyl)ruthenium], after each inhibitor, on two surfaces. The first is bare Ru(0001), and the second is amorphous SiO₂ with 4.1 OH per nm²"], "method": "Plane-wave PAW DFT, on periodic slabs. Learned potentials quenched any glass and proposed the poses and paths, and r²SCAN+rVV10 refined the lowest, so it gives the structures, bond lengths and charges. The other functionals' energies are single points on those structures, with hybrids only where the slab has a gap. A lower pose or path may exist, and only a few sorts of first reaction were searched. On a layer those were up to three sorts at what is left of the surface, and one attack on the inhibitor.", "known_errors": "Such calculations failed our test of whether they predict a measured selectivity. A kinetic rule, which we fixed beforehand, turned their energies into a call of growth on one surface, on the other, or with no selectivity. It was right for 22 of 50 published cases (44%), where always saying “no selectivity” is right for 25. Of the 25 selective cases it got 6 and had 3 backwards, and it called 9 of the other 25 selective. Where all the functionals agreed it was right for 19 of 38. On 24 further cases it got 11, as does that same guess. This tests the slabs, the energies and that rule together, and says nothing of any one energy's accuracy. The simpler comparisons of rates that are given here weren't tested themselves, and neither they nor the methods' agreement should be read as a forecast of whether or where a film grows. Each surface is one small, ideal patch, which is taken to stay as it is. A rate is that of the most reactive site that was found, however scarce, so a face with few such sites can seem as reactive as one with many. Steps, grain boundaries, dirt, later reactions, the precursor's decomposition in the gas and the growth of nuclei are left out, so a ratio of first steps' rates isn't a film's selectivity. This method's transition states missed our check against measurements: r²SCAN+rVV10 put 18 of 19, mostly of small molecules on silicon and metals, lower against the gas than experiments do, and was off by 0.38 eV on average (76% of their mean size, or 3.7 decades in a rate at 250 °C), and rev-vdW-DF2 by 0.30 eV (59%). A second check judged r²SCAN+rVV10's mean errors by pass marks that we fixed beforehand. Its measurements are mostly of small molecules, and its desorptions mostly of weakly bound ones, near 200 K. The 55 free-energy barriers to desorption from metals were 22% off, mostly too high, which passes, but is no better than guessing one value for all (rev-vdW-DF2 was 30% off, mostly too low, and misses). Without Au and Ag r²SCAN+rVV10's error is 32%, which would miss. The 31 on bare oxides and graphite were 18% off, which passes (rev-vdW-DF2 was 29% off, and misses). The 20 prefactors of desorption were 1.5 decades off, mostly too high, which only just passes, but is no better than guessing one value for all. The 16 free-energy barriers to a first reaction on metals were 26% off, mostly too low, which misses (rev-vdW-DF2 was 26% off, mostly too low, and misses). The 14 free-energy barriers to a layer's decomposition on metals were 51% off, mostly too high, which misses, and is no better than guessing one value for all (rev-vdW-DF2 was 50% off, and misses). The worst was four times too high, in a perfect layer that left its fragments no free site, and 3 more layers gave no value. The 10 chances that a precursor reacts at a collision were 4.2 decades off, too high in 8, which misses, and is no better than guessing one value for all (rev-vdW-DF2 was 4.0 decades off, too high in 8, and misses). About half of those references are our estimates from the dose that saturates a face, whereas the calculation is for its best site. The 12 chances that H₂ or CH₄ reacts at a collision with a metal were 1.6 decades off, too high in 12, which passes (rev-vdW-DF2 was 1.0 decades off, too high in 10, and passes). The 43 full layers' densities were 27% off, which misses. On metals the outcome was right for 42 of 43 molecules that react on heating, and 18 of 27 that leave whole, which misses. Another 5 of its slowest cases hadn't ended. No rate was checked for a precursor of Mo, Ru or Hf, on a native oxide, or for any precursor on a layer. The SiO₂ slab isn't in its lowest form. The values here count from the slab as it was prepared, unless they say otherwise.", "definitions": "Energies are electronic ones, in eV, with no zero-point term. A binding energy, a top and a reaction energy count from the surface and the molecule apart, and are negative where they lie lower. A reaction's top is its highest saddle, or what stands in for one, and its products may lie higher still. Its barrier is that top above the whole molecule's bound state, as it's given. No barrier was searched between that state and the gas or a path's start, so the desorption barrier is taken as the binding's size. A reaction's values are those of the site where its path was followed, and its product may lie lower at another. A table of the fastest reaction's rates takes each method's own fastest at each temperature. But on a layer each reaction's way in from the gas was followed too, and gives the top where it's the harder step. A layer's loss counts from the intact layer, with any co-reactant apart. It's that of one of the better-held molecules, so a weaker one may go sooner, and the last ones later. A method that has no value for it is given r²SCAN+rVV10's in the fates. Those and the uptakes are a freshly dosed layer's, before any co-reactant. A star marks what is bound to the surface, and ·H a molecule or ligand that has taken up a hydrogen.", "rates": {"about": "Rates are by transition-state theory, from each named method's energies on r²SCAN+rVV10's structures, with a value for each temperature. The spread is the range of the methods' logarithms. rev-vdW-DF2 and optB88-vdW are close kin, so their agreement shows little. Gases are ideal, with their translation, rigid rotation, symmetry number and spin. Calculated vibrations are r²SCAN+rVV10's harmonic ones, of the whole molecule and of the surface's light atoms that it engages. A small imaginary one counts as real, and any under 50 cm⁻¹ is raised to that. Estimated vibrations come from a rule of ours, which turns a gas's rigid motions into soft vibrations and is fitted to calculated ones, so their prefactors are only typical ones. On 919 calculated states, most of them outside that fit, it misses the free energy's thermal part by 12% on average (about 13-fold in a rate at 280 °C), and by far more with bulky ligands, so it's shifted to match a like calculated state where there is one. For a bulky precursor that is bonded or reacting on an insulator's layer, that shift instead comes from fits of ours to how tightly its structure is held, made on about 4,000 calculated states. With each face left out in turn, they miss those states' thermal part by 5% on average (about threefold in a rate at 250 °C). They're less sure in the most crowded states, and at a top that is no saddle. On a conductor's layer the same fits are used, and are less sure, since they were made on insulators. They're corrected there by half of their mean miss on the clean face, for that precursor or else for others. Every site is taken to cover 0.2 nm², to match the calculated one, to ignore its neighbours and to trap each molecule that strikes it while it's empty. Desorption follows from that by detailed balance. “At once” marks a constant over kT/h, about 10¹³ s⁻¹, where this theory fails and no spread is given. A reaction's rate is how fast an unreacted site is converted for good, if that were its only reaction. A product can fall back until its by-product leaves, or until a further step uses it up, which is assumed to take a second. Only the time that a site spends unreacted is counted, so a rate can exceed that step's. A layer's group that leaves as a molecule counts as lost only once it's in the gas. An H atom that splits off an arriving molecule on a metal is assumed not to return. The rate includes the wait for a molecule, so it can't exceed the collisions, and methods that all reach that limit may still differ on the barrier. Tunnelling, other conformers and a weakly bound molecule's free gliding are left out, so the spread isn't the whole error. These are single steps on an ideal face, and not rates of growth.", "celsius": [150, 250, 350], "pressures_Pa": {"precursor": 10, "inhibitor": 100, "co-reactant": 100}}, "surfaces": {"Ru(0001)": {"is": "bare Ru(0001)", "work_function_eV": {"r²SCAN+rVV10": 5.15}}, "SiO₂": {"is": "amorphous SiO₂ with 4.1 OH per nm²", "note": "This is one patch of 1.5 nm² of one glass, whose sites differ from each other and from other patches'. It has strained small rings, and hollows about 5 Å deep.", "slab's_band_edges_from_the_vacuum_eV": {"r²SCAN+rVV10": {"highest_filled": -8.15, "lowest_empty": -1.93}, "HSE06-D3(BJ)": {"highest_filled": -9.09, "lowest_empty": -1.75}}}}, "precursor_on_the_clean_surfaces": {"Ru(0001)": {"cell": "1.01 nm², 64 atoms before the gas, 3×3 k-points and 510 eV", "doubts": ["Some of these results are doubtful; see the notes after them."], "whole_molecule": {"shortest_distances_Å": {"its Ru to the face's Ru": 2.6, "its C to the face's Ru": 2.1}, "its_most_stretched_bond": "Ru–C, by 100%", "bader_charge_of_the_bound_molecule_e": -0.73, "binding_energy_eV": {"r²SCAN+rVV10": -3.23, "rev-vdW-DF2": -2.71, "optB88-vdW": -2.52, "spread": "0.71 eV (22%)"}, "vibrations": "calculated", "desorption": {"log10_prefactor_per_second_at_250_C": 19.5, "log10_rate_constant_per_second": {"r²SCAN+rVV10": [-21.1, -13.4, -8.1], "rev-vdW-DF2": [-14.9, -8.3, -3.9], "optB88-vdW": [-12.7, -6.5, -2.3], "spread": [8.4, 6.9, 5.8]}}}, "fastest_reaction_by_r²SCAN+rVV10_at_250_C": {"equation": "Ru(EtCp)(dmpd) → C₁₄H₁₉Ru* + H*, by C–H scission", "doubts": ["Its top is the highest structure on the lowest way through all that DFT's search calculated, and may be no true saddle.", "Some of these results are doubtful; see the notes after them."], "sort": "scission of one of its C–H bonds", "lengths_at_its_top_Å": {"C–H, parting": 1.54}, "bader_charge_of_the_gas's_atoms_at_its_end_e": -1.09, "reaction_energy_eV": {"r²SCAN+rVV10": -3.53, "rev-vdW-DF2": -2.98, "optB88-vdW": -2.74, "spread": "0.79 eV (22%)"}, "vibrations": "calculated", "log10_prefactor_per_second_at_250_C": 13.0, "notes_on_the_results": {"doubts": ["An approximate top stands in for its transition state, so its rate is rough."]}}, "notes_on_the_results": {"doubts": ["The bound molecule comes within 2.5 Å of its periodic image, so its energy includes that contact.", "The bound molecule has a bond far longer than in the gas (Ru–C, by 100%), so it's only loosely called whole. Its binding, and the barriers that count from it, are those of a molecule that has already opened or partly come apart."]}}}, "inhibitor_on_the_clean_surfaces": {"Ru(0001)": {"cell": "1.01 nm², 64 atoms before the gas, 3×3 k-points and 540 eV", "whole_molecule": {"shortest_distances_Å": {"its O to the face's Ru": 2.26}, "bader_charge_of_the_bound_molecule_e": -0.05, "binding_energy_eV": {"r²SCAN+rVV10": -1.86, "rev-vdW-DF2": -1.43, "optB88-vdW": -1.58, "spread": "0.43 eV (23%)"}, "vibrations": "calculated", "desorption": {"log10_prefactor_per_second_at_250_C": 20.2, "log10_rate_constant_per_second": {"r²SCAN+rVV10": [-1.2, 2.9, 5.6], "rev-vdW-DF2": [3.9, 7.0, 9.1], "optB88-vdW": [2.1, 5.6, 7.9], "spread": [5.1, 4.1, 3.5]}}}, "fastest_reaction_by_r²SCAN+rVV10_at_250_C": {"equation": "Si(nPr)(OMe)₃ → C₆H₁₅O₃Si* + H*, by C–H scission", "doubts": ["Some of these results are doubtful; see the notes after them."], "sort": "scission of one of its C–H bonds", "lengths_at_its_top_Å": {"C–H, parting": 1.5}, "bader_charge_of_the_gas's_atoms_at_its_end_e": -0.64, "reaction_energy_eV": {"r²SCAN+rVV10": -2.33, "rev-vdW-DF2": -1.81, "optB88-vdW": -1.79, "spread": "0.54 eV (23%)"}, "vibrations": "calculated and estimated", "log10_prefactor_per_second_at_250_C": 11.0, "notes_on_the_results": {"doubts": ["By r²SCAN+rVV10 at 250 °C its H could return within a second, so its rate holds only if that H is carried off.", "Its reaction energy is that of a lower form of the product, to which no way was calculated."]}}, "other_reactions": [{"equation": "Si(nPr)(OMe)₃ → Si(nPr)(OMe)₂* + OMe*", "doubts": ["Some of these results are doubtful; see the notes after them."], "r²SCAN+rVV10": {"reaction_energy_eV": -2.34}, "notes_on_the_results": {"doubts": ["At 250 °C its product mostly falls back.", "Its reaction energy is that of a lower form of the product, to which no way was calculated."]}}]}, "SiO₂": {"whole_molecule": {"shortest_distances_Å": {"its O to the face's H": 1.68}, "bader_charge_of_the_bound_molecule_e": 0.07, "binding_energy_eV": {"r²SCAN+rVV10": -1.42, "rev-vdW-DF2": -1.36, "optB88-vdW": -1.7, "HSE06-D3(BJ)": -1.54, "ωB97M-V": -1.47, "spread": "0.34 eV (24%)"}, "vibrations": "calculated", "desorption": {"log10_prefactor_per_second_at_250_C": 20.5, "log10_rate_constant_per_second": {"r²SCAN+rVV10": [4.8, 7.8, 9.9], "rev-vdW-DF2": [5.6, 8.5, 10.4], "optB88-vdW": [1.5, 5.2, 7.6], "HSE06-D3(BJ)": [3.4, 6.7, 8.9], "ωB97M-V": [4.3, 7.4, 9.5], "spread": [4.1, 3.3, 2.8]}}}, "fastest_reaction_by_r²SCAN+rVV10_at_250_C": {"equation": "O–H* + Si(nPr)(OMe)₃ → O–Si(nPr)(OMe)₂* + MeOH", "sort": "exchange of its OMe with the face's O–H", "lengths_at_its_top_Å": {"O–H, parting": 1.36, "Si–O, parting": 1.78, "H–O, forming": 1.08, "Si–O, forming": 2.09}, "reaction_energy_with_the_by_product_in_the_gas_eV": {"r²SCAN+rVV10": -0.9, "rev-vdW-DF2": -0.85, "optB88-vdW": -1.02, "HSE06-D3(BJ)": -1.0, "ωB97M-V": -0.91, "spread": "0.17 eV (19%)"}, "desorption_barrier_of_the_by_product_eV": {"r²SCAN+rVV10": 0.4, "rev-vdW-DF2": 0.32, "optB88-vdW": 0.43, "HSE06-D3(BJ)": 0.33, "ωB97M-V": 0.39, "spread": "0.11 eV (27%)"}, "vibrations": "calculated", "log10_prefactor_per_second_at_250_C": 12.0}}}, "inhibitor_layers": {"Ru(0001)": {"form": "a layer of SiC₆H₁₅O₃ from Si(nPr)(OMe)₃, held by C–Ru and O–Ru bonds (Si(nPr)(OMe)₃ → SiC₆H₁₅O₃* + ½ H₂)", "molecules_in_the_cell": 3, "molecules_per_nm2": 1.9, "height_Å": 6.3, "bonds_to_the_face": {"C–Ru": {"for_each_molecule": 1.0, "mean_Å": 2.18}, "O–Ru": {"for_each_molecule": 2.0, "mean_Å": 2.29}}, "share_of_the_face_hidden_from_above": 0.91, "widest_opening_from_above_Å": 1.5, "widest_opening_with_one_missing_Å": 5.5, "energy_of_adding_the_first_eV": {"r²SCAN+rVV10": -1.76, "rev-vdW-DF2": -1.34, "optB88-vdW": -1.39, "spread": "0.42 eV (24%)"}, "loss_by_heat": {"equation": "C₆H₁₅O₃Si* → C₆H₁₄O₃Si + H*", "doubts": ["Some of these results are doubtful; see the notes after them."], "note": "In r²SCAN+rVV10 its top is crossed far faster than this, and the rate is set by the escape of what leaves.", "reaction_energy_with_the_by_product_adsorbed_eV": {"r²SCAN+rVV10": -0.1, "rev-vdW-DF2": -0.06, "optB88-vdW": 0.03, "spread": "0.13 eV (130%)"}, "reaction_energy_with_the_by_product_in_the_gas_eV": {"r²SCAN+rVV10": 2.07, "rev-vdW-DF2": 1.68, "optB88-vdW": 1.92, "spread": "0.39 eV (19%)"}, "vibrations": "calculated", "log10_rate_per_molecule_per_second": {"r²SCAN+rVV10": [-3.8, 1.1, 4.4], "rev-vdW-DF2": [1.3, 5.2, 7.8], "optB88-vdW": [-0.5, 3.7, 6.5], "spread": [5.1, 4.1, 3.4]}, "notes_on_the_results": {"doubts": ["The layer is crowded, in that its weakest molecule gains 0.7 eV less than a lone one in r²SCAN+rVV10. Any one molecule's loss can relieve that, so a fast loss may only thin the layer.", "Its molecules also rest on the face by a fully bonded N, O or S. Scissions at that atom weren't searched, so the layer may go far sooner than this."]}}}, "SiO₂": {"form": "a layer of SiC₅H₁₃O₂ from Si(nPr)(OMe)₃, held by Si–O bonds, in place of some of the face's H (Si(nPr)(OMe)₃ + H* → SiC₅H₁₃O₂* + CH₄O)", "molecules_in_the_cell": 4, "molecules_per_nm2": 2.8, "height_Å": 4.7, "bonds_to_the_face": {"Si–O": {"for_each_molecule": 1.0, "mean_Å": 1.64}}, "hydrogen_bonds": {"the face's O–H to its O": {"for_each_molecule": 0.2, "mean_Å": 1.66}}, "share_of_the_face_hidden_from_above": 0.97, "widest_opening_from_above_Å": 0.7, "widest_opening_with_one_missing_Å": 4.2, "face's_protons_left_in_the_cell": {"O–H": 2}, "energy_of_adding_the_first_eV": {"r²SCAN+rVV10": -0.97, "rev-vdW-DF2": -0.94, "optB88-vdW": -1.12, "HSE06-D3(BJ)": -1.1, "ωB97M-V": -1.0, "spread": "0.18 eV (19%)"}, "loss_by_heat": {"equation": "C₅H₁₃O₂Si* + H* → C₃H₈ + C₂H₆O₂Si*", "doubts": ["The step C₅H₁₃O₂Si* + H* → C₃H₈ + C₂H₆O₂Si* uses up a cell's 2 remaining acidic H, so by itself it can take at most 2 of its 4 molecules, and only thins the layer.", "Some of these results are doubtful; see the notes after them."], "reaction_energy_with_the_by_product_in_the_gas_eV": {"r²SCAN+rVV10": -0.63, "rev-vdW-DF2": -0.66, "optB88-vdW": -0.49, "HSE06-D3(BJ)": -0.66, "ωB97M-V": -0.55, "spread": "0.17 eV (27%)"}, "vibrations": "calculated", "log10_rate_per_molecule_per_second": {"r²SCAN+rVV10": [-17.2, -11.5, -7.6], "rev-vdW-DF2": [-16.5, -10.9, -7.1], "optB88-vdW": [-17.7, -11.9, -8.0], "HSE06-D3(BJ)": [-17.9, -12.1, -8.1], "ωB97M-V": [-19.4, -13.3, -9.1], "spread": [2.9, 2.4, 2.0]}, "notes_on_the_results": {"doubts": ["A stretch of its way has no located saddle, and a higher one may lie there.", "The step C₅H₁₃O₃Si* + H* → C₅H₁₄O₃Si uses up a cell's 2 remaining acidic H, so by itself it can take at most 2 of its 4 molecules, and only thins the layer.", "The layer is crowded, in that its weakest molecule gains 0.3 eV less than a lone one in r²SCAN+rVV10. Any one molecule's loss can relieve that, so a fast loss may only thin the layer."]}}, "loss_by_H₂": {"equation": "C₅H₁₃O₂Si* + H₂ → C₅H₁₄O₂Si + H*", "doubts": ["Some of these results are doubtful; see the notes after them."], "reaction_energy_with_the_by_product_in_the_gas_eV": {"r²SCAN+rVV10": 2.1, "rev-vdW-DF2": 1.87, "optB88-vdW": 2.33, "HSE06-D3(BJ)": 1.99, "ωB97M-V": 2.19, "spread": "0.46 eV (22%)"}, "vibrations": "calculated", "log10_rate_per_molecule_per_second": {"r²SCAN+rVV10": [-28.0, -22.1, -18.1], "rev-vdW-DF2": [-27.4, -21.6, -17.6], "optB88-vdW": [-28.2, -22.2, -18.2], "HSE06-D3(BJ)": [-28.0, -22.1, -18.0], "ωB97M-V": [-29.0, -22.9, -18.7], "spread": [1.6, 1.3, 1.1]}, "notes_on_the_results": {"doubts": ["This is of H₂'s binding. No bound state of the whole molecule was found.", "The layer is crowded, in that its weakest molecule gains 0.3 eV less than a lone one in r²SCAN+rVV10. Any one molecule's loss can relieve that, so a fast loss may only thin the layer."]}}, "notes_on_the_results": {"doubts": ["By r²SCAN+rVV10 this form wouldn't be taken up in 100 s at 100 Pa and then stay for a second, between 100 and 300 °C, so the layer may not form."]}}}, "precursor_on_a_full_layer": {"Ru(0001)": {"note": "These take the layer as given, though r²SCAN+rVV10 doesn't show it to stay at 250 or 350 °C.", "cell": "1.57 nm², with 175 atoms in the slab and its layer, 2×2 k-points and a cutoff of 540 eV", "whole_molecule": {"shortest_distances_Å": {"its H to an inhibitor's H": 2.04}, "height_of_its_Ru_above_the_undisturbed_layer's_highest_heavy_atom_Å": 1.8, "bader_charge_of_the_bound_molecule_e": 0.01, "binding_energy_eV": {"r²SCAN+rVV10": -0.76, "rev-vdW-DF2": -0.63, "optB88-vdW": -0.92, "spread": "0.29 eV (38%)"}, "vibrations": "estimated", "desorption": {"log10_prefactor_per_second_at_250_C": 18.9, "log10_rate_constant_per_second": {"r²SCAN+rVV10": [11.2, 12.7, "at once"], "rev-vdW-DF2": [12.7, "at once", "at once"], "optB88-vdW": [9.3, 11.2, 12.4], "spread": [3.4, null, null]}}}, "fastest_reaction_by_r²SCAN+rVV10_at_250_C": {"equation": "Ru(EtCp)(dmpd) → C₁₄H₁₉Ru* + H*, by C–H scission", "doubts": ["Some of these results are doubtful; see the notes after them."], "sort": "scission of one of its C–H bonds", "lengths_at_its_top_Å": {"C–H, parting": 1.84}, "reaction_energy_eV": {"r²SCAN+rVV10": 0.53, "rev-vdW-DF2": 0.76, "optB88-vdW": 0.53, "spread": "0.23 eV (43%)"}, "vibrations": "estimated", "log10_prefactor_per_second_at_250_C": 12.3, "notes_on_the_results": {"doubts": ["By r²SCAN+rVV10 at 250 °C its H could return within a second, so its rate holds only if that H is carried off.", "Its saddle wasn't followed down to the reactants and the products.", "Its product has a RuC₁₄H₁₉ with no bond to the face or the layer. Whether that would stay wasn't calculated."]}}}, "SiO₂": {"note": "These take the layer as given, though r²SCAN+rVV10 doesn't show it to stay at 150 or 250 or 350 °C.", "not_searched": ["The clean face's reaction O–H* + Ru(EtCp)(dmpd) → O–Ru(dmpd)* + EtCpH wasn't searched here."], "whole_molecule": {"shortest_distances_Å": {"its H to an inhibitor's O": 2.35}, "height_of_its_Ru_above_the_undisturbed_layer's_highest_heavy_atom_Å": 2.8, "bader_charge_of_the_bound_molecule_e": 0.01, "binding_energy_eV": {"r²SCAN+rVV10": -0.64, "rev-vdW-DF2": -0.6, "optB88-vdW": -0.88, "HSE06-D3(BJ)": -0.68, "ωB97M-V": -0.75, "spread": "0.28 eV (44%)"}, "vibrations": "estimated", "desorption": {"log10_rate_constant_per_second": {"r²SCAN+rVV10": [12.6, "at once", "at once"], "rev-vdW-DF2": ["at once", "at once", "at once"], "optB88-vdW": [9.8, 11.5, 12.7], "HSE06-D3(BJ)": [12.2, "at once", "at once"], "ωB97M-V": [11.3, 12.8, "at once"]}}}}}, "precursor_on_a_layer_with_one_molecule_missing": {"Ru(0001)": {"note": "These take the layer as given, though r²SCAN+rVV10 doesn't show it to stay at 250 or 350 °C.", "cell": "1.57 nm², with 150 atoms in the slab and its layer, 2×2 k-points and a cutoff of 540 eV", "not_searched": ["No further reaction was searched, since in the learned potential the precursor reacts freely with the face itself."], "whole_molecule": {"shortest_distances_Å": {"its C to the face's Ru": 2.36}, "height_of_its_Ru_above_the_undisturbed_layer's_highest_heavy_atom_Å": -0.9, "bader_charge_of_the_bound_molecule_e": -0.12, "binding_energy_eV": {"r²SCAN+rVV10": -1.25, "rev-vdW-DF2": -0.93, "optB88-vdW": -1.19, "spread": "0.32 eV (26%)"}, "vibrations": "estimated", "desorption": {"log10_prefactor_per_second_at_250_C": 18.6, "log10_rate_constant_per_second": {"r²SCAN+rVV10": [3.5, 6.4, 8.4], "rev-vdW-DF2": [7.3, 9.5, 10.9], "optB88-vdW": [4.3, 7.0, 8.9], "spread": [3.8, 3.1, 2.5]}}}, "fastest_reaction_by_r²SCAN+rVV10_at_250_C": {"equation": "Ru(EtCp)(dmpd) → C₁₄H₁₉Ru* + H*, by C–H scission", "doubts": ["Some of these results are doubtful; see the notes after them."], "sort": "scission of one of its C–H bonds", "lengths_at_its_top_Å": {"C–H, parting": 1.48}, "reaction_energy_eV": {"r²SCAN+rVV10": -1.75, "rev-vdW-DF2": -1.31, "optB88-vdW": -1.57, "spread": "0.44 eV (25%)"}, "vibrations": "estimated", "log10_prefactor_per_second_at_250_C": 12.8, "notes_on_the_results": {"doubts": ["By r²SCAN+rVV10 at 250 °C its H could return within a second, so its rate holds only if that H is carried off."]}}}, "SiO₂": {"note": "These take the layer as given, though r²SCAN+rVV10 doesn't show it to stay at 150 or 250 or 350 °C.", "not_searched": ["The clean face's reaction O–H* + Ru(EtCp)(dmpd) → O–Ru(dmpd)* + EtCpH wasn't searched here."], "whole_molecule": {"shortest_distances_Å": {"its H to the face's O": 2.37}, "height_of_its_Ru_above_the_undisturbed_layer's_highest_heavy_atom_Å": 0.1, "bader_charge_of_the_bound_molecule_e": 0.02, "binding_energy_eV": {"r²SCAN+rVV10": -0.92, "rev-vdW-DF2": -0.82, "optB88-vdW": -1.24, "HSE06-D3(BJ)": -0.93, "ωB97M-V": -1.06, "spread": "0.42 eV (46%)"}, "vibrations": "estimated", "desorption": {"log10_prefactor_per_second_at_250_C": 18.9, "log10_rate_constant_per_second": {"r²SCAN+rVV10": [9.2, 11.1, 12.3], "rev-vdW-DF2": [10.5, 12.1, "at once"], "optB88-vdW": [5.5, 8.0, 9.8], "HSE06-D3(BJ)": [9.2, 11.1, 12.3], "ωB97M-V": [7.6, 9.8, 11.2], "spread": [5.0, 4.1, null]}}}, "fastest_reaction_by_r²SCAN+rVV10_at_250_C": {"equation": "O–H* + Ru(EtCp)(dmpd) → O–Ru(EtCp)* + Hdmpd", "sort": "exchange of its dmpd with the face's O–H", "lengths_at_its_top_Å": {"O–H, parting": 1.45, "H–C, forming": 1.41, "Ru–O, forming": 3.22}, "reaction_energy_with_the_by_product_in_the_gas_eV": {"r²SCAN+rVV10": 1.47, "rev-vdW-DF2": 1.63, "optB88-vdW": 1.25, "HSE06-D3(BJ)": 1.43, "ωB97M-V": 1.19, "spread": "0.44 eV (30%)"}, "desorption_barrier_of_the_by_product_eV": {"r²SCAN+rVV10": 1.46, "rev-vdW-DF2": 1.42, "optB88-vdW": 1.63, "HSE06-D3(BJ)": 1.18, "ωB97M-V": 1.3, "spread": "0.45 eV (31%)"}, "vibrations": "calculated and estimated", "log10_prefactor_per_second_at_250_C": 12.6}}}, "comparison": {"about": "These are calculated steps on ideal slabs, and no forecast of whether or where a film grows, even where the methods agree. A rule that we built on such steps called 22 of 50 published cases of selective deposition rightly (44%), where always saying “no selectivity” gets 25. What follows comes from the same states as the rates above. The precursor's uptake is how often an empty site gains it for at least a second. Where the bound molecule stays that long, every collision is assumed to count, less any that a calculated saddle before that state turns back. Otherwise it's the collisions times the chance of its likeliest reaction that leaves its central atom there. It has a range where a product can fall back or carry that atom off, or where the whole molecule, if it ignored its neighbours, would fill most sites but leaves within a second, as the further step that uses that state up takes a second or no time. Where r²SCAN+rVV10 has a by-product leave within that second, its calculated exit is the further step, and gives no range. By our own criterion the inhibitor stays where a lone molecule takes the layer's form within 100 s at 100 Pa, and then can't return to the gas within a second. A form that loses an H to a metal, or an acidic one to a bare metallic nitride's N or a metal's adsorbed O (whose hop to the metal is assumed), stays instead unless it's over 0.2 eV uphill in free energy, with that H adsorbed or gone as H₂ at 0.1 Pa, and always where we lack the H's energy. The layer is then taken to be complete, unless heat removes one of its molecules, or takes one over the top of a scission on a metal (other than a β hydrogen's), within a second, which may only thin it, and the precursor then has no rate. Nor has it where a form that wouldn't last crosses such a top, or loses one of two fragments other than H, sooner than it returns to the gas. Otherwise, where no form stays the surface is taken to be clean, though a few molecules may still break there, and where only another form does, whose layer wasn't calculated, the precursor has no rate. A layer is full by our own cut-off on what a further molecule gains, and a missing molecule's site is as it was before the inhibitor came. Further bonds, cross-links and reactions of a molecule's leftover ligands are left out, and only a few sorts of loss were searched. A form that has given off a by-product is assumed not to return, though on a hydroxylated oxide it might, by taking a neighbouring OH's proton.", "the_inhibitor's_fate": {"Ru(0001)": {"note": "These leave out a possible way of decomposing, which wasn't searched.", "r²SCAN+rVV10": ["stays but loses a further H", "thins or decomposes", "thins or decomposes"], "rev-vdW-DF2": ["thins or decomposes", "thins or decomposes", "thins or decomposes"], "optB88-vdW": ["stays but loses a further H", "thins or decomposes", "thins or decomposes"]}, "SiO₂": {"r²SCAN+rVV10": ["reacts too slowly to stay", "reacts too slowly to stay", "reacts too slowly to stay"], "rev-vdW-DF2": ["reacts too slowly to stay", "reacts too slowly to stay", "reacts too slowly to stay"], "optB88-vdW": ["reacts too slowly to stay", "stays", "stays"], "HSE06-D3(BJ)": ["reacts too slowly to stay", "reacts too slowly to stay", "reacts too slowly to stay"], "ωB97M-V": ["reacts too slowly to stay", "reacts too slowly to stay", "reacts too slowly to stay"]}}, "log10_of_the_precursor's_uptake_on_Ru(0001)_over_that_on_SiO₂": {"without the inhibitor": {"r²SCAN+rVV10": ["0.0 to 7.8", 7.1, 5.8], "rev-vdW-DF2": ["0.1 to 9.6", 8.1, 6.6], "optB88-vdW": ["0.0 to 4.3", 4.3, 3.4], "spread": [5.3, 3.8, 3.2]}}, "at_250_C": {"the inhibitor": "By r²SCAN+rVV10, on Ru(0001) the inhibitor thins or decomposes, and on SiO₂ it reacts too slowly to stay. On Ru(0001) heat removes a better-held molecule of the layer in about 10^-1 s (C₆H₁₅O₃Si* → C₆H₁₄O₃Si + H*, +2.1 eV), which may only thin it, as it's crowded. What that leaves can differ from the calculated gap. On SiO₂ the inhibitor would react in about 10^3.2 s, so a longer dose or a slightly lower barrier would leave some of it. By optB88-vdW, on SiO₂ it stays.", "without the inhibitor": "By r²SCAN+rVV10, on Ru(0001) the precursor binds by 3.2 eV and stays, and is assumed to be taken up at every collision, which is an upper limit, as any barrier on its way in is left out. On Ru(0001) its bound state already has a bond far longer than in the gas, and so is partly reacted. On SiO₂ the precursor is taken up by reacting (O–H* + Ru(EtCp)(dmpd) → O–Ru(EtCp)* + Hdmpd), at very roughly 10^-3 s⁻¹. On SiO₂ the top is approximate, so the rate is rough. Its calculated uptake is at least tenfold faster on Ru(0001) by all 3 methods."}}, "run_times": {"about": "Measured hours of all the calculations that this pair draws on, most of which other records share. A card is a GPU.", "programs": ["dft", "dft", "PET-MAD-S 1.6.0", "dft-python", "simple-dftd3 1.7"], "r²SCAN+rVV10": {"core_hours": 2550.84, "card_hours": 1.84}, "rev-vdW-DF2": {"core_hours": 234.58}, "optB88-vdW": {"core_hours": 277.74}, "HSE06-D3(BJ)": {"core_hours": 42.76, "card_hours": 0.23}, "ωB97M-V": {"core_hours": 74.02, "card_hours": 0.56}, "searches, and other runs": {"core_hours": 896.93, "card_hours": 0.28}}}